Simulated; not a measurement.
{"formula": "Ba3ZnGa", "space_group": "Cmcm", "property": "relaxed structure and formation energy", "method": {"name": "r²SCAN+rVV10", "program": "dft", "known_error": "On layered crystals in our tests, it missed measured formation enthalpies by 0.08 eV per atom and volumes by 1.9% on average. Its competing phases and elements may have used one too. Put on one zero, their energies agreed within 0.13 meV per atom in nine of ten, but about one magnetic run in fifty ended in another state."}, "notes": ["A learned potential took the relaxation's first steps, and DFT finished it. No distortion of lower symmetry was looked for, except any that an order of spins or orbitals brings, so the crystal may be unstable against one.", "The hull is built from a list of measured and predicted phases of these elements, in the same method. Most of those were relaxed by a learned potential and then loosely by DFT, which in a few left the potential's cell as it was.", "The states at the Fermi level are averaged over about 0.1 eV.", "A label such as Ba1 counts that element's sites, in the structure's order.", "The formation energy is relative to bcc Ba, hcp Zn and α-Ga.", "Our list of phases has no other structure of this formula, so none was compared."], "values": {"formation_energy_eV_per_atom": -0.264, "energy_above_hull_meV_per_atom": 24, "cohesive_energy_eV_per_atom": 2.54, "band_gap_eV": 0.0, "states_at_fermi_level_per_eV_per_atom": 0.61, "unenhanced_sommerfeld_coefficient_mJ_per_K2_per_mol_of_atoms": 1.43, "density_g_per_cm3": 4.7, "volume_Å3_per_atom": 38.66, "magnetic_order": "none", "dimensions_of_bonding": 2, "is_polar": false, "nearest_neighbours_Å": {"Ba–Ga": 3.41, "Ba–Zn": 3.42}, "neighbours": {"Ba1": "2 Ga at 3.44 Å, 2 Zn at 3.44 Å and 5 Ba (1 at 3.89 and 4 at 4.09 Å)", "Ba2": "4 Zn (2 at 3.53 and 2 at 3.55 Å), 4 Ga (2 at 3.54 and 2 at 3.56 Å) and 6 Ba (1 at 3.87, 1 at 3.89 and 4 at 4.09 Å)", "Ba3": "2 Ga at 3.41 Å, 2 Zn at 3.42 Å and 5 Ba (1 at 3.87 and 4 at 4.09 Å)", "Zn": "8 Ba at 3.42 to 3.55 Å [cube]", "Ga": "8 Ba at 3.41 to 3.56 Å"}, "lowest_mixture_of_other_formulas": [{"formula": "Ba3Ga2", "space_group": "C2/c", "share_of_atoms": 0.5, "formation_energy_eV_per_atom": -0.416, "structure_is_by_analogy": true}, {"formula": "Ba2Zn", "space_group": "I4/mmm", "share_of_atoms": 0.375, "formation_energy_eV_per_atom": -0.144, "structure_is_from": "the Materials Project"}, {"formula": "Ba2Zn3", "space_group": "Immm", "share_of_atoms": 0.125, "formation_energy_eV_per_atom": -0.208, "structure_is_from": "Alexandria"}], "energy_above_that_mixture_meV_per_atom": 24}, "structure": {"cell": {"a": 5.791, "b": 23.057, "c": 5.791}, "sites": [["Ba", "4c", 0, 0.0808, 0.25], ["Ba", "4c", 0, 0.2494, 0.25], ["Ba", "4c", 0, 0.4172, 0.25], ["Zn", "4c", 0, 0.6617, 0.25], ["Ga", "4c", 0, 0.8391, 0.25]], "relaxed_in": "r²SCAN+rVV10", "before_relaxation": {"source": "a calculated one from the Alexandria database", "space_group": "Cmcm", "cell": {"a": 5.873, "b": 23.207, "c": 5.872}, "sites": [["Ba", "4c", 0, 0.0791, 0.25], ["Ba", "4c", 0, 0.2493, 0.25], ["Ba", "4c", 0, 0.4192, 0.25], ["Zn", "4c", 0, 0.6614, 0.25], ["Ga", "4c", 0, 0.8401, 0.25]]}}, "notes_on_the_results": {"notes": ["The strongest bonds, judged by their lengths, form layers, and the shortest contact between those is Ba–Ba at 4.72 Å.", "The relaxed crystal is itself among the listed phases, one from Alexandria.", "No moments survive from a start with parallel spins. The first, coarse run had moments, which died in the relaxation."]}, "run_times": {"relaxation_and_ground_state": ["The learned potential PET-MAD, first guess at the structure, which DFT may not use (10 atoms): 13 s on 4 vCPUs (AMD EPYC).", "r²SCAN+rVV10 single point, 3 runs (10 atoms): from 8 s (100 k-points, light settings) to 1.9 min (100 k-points, spin-polarised, light settings) on 4 vCPUs, summing to 2.3 min.", "r²SCAN+rVV10 relaxation (10 atoms, 100 k-points, spin-polarised, 6 steps): 90 s on 4 vCPUs (AMD EPYC 9R45).", "r²SCAN+rVV10 relaxation (10 atoms, 100 k-points, spin-polarised, 6 steps): 30 s on 16 vCPUs (AMD EPYC).", "r²SCAN+rVV10 relaxation (10 atoms, 280 k-points, 4 steps): 4 s on one H100 GPU.", "r²SCAN+rVV10 single point with band energies (10 atoms, 189 k-points, bands at 134 k-points): 50 s on 4 vCPUs (Intel Xeon 6975P-C).", "Together these used 27 vCPU-minutes and 4 s of an H100."]}}